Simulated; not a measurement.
{"property": "capture of carriers at a defect's level", "host": "zinc-blende GaAs", "formula": "GaAs", "space_group": "F-43m", "defect": "Ga on a site of As next to Te on a site of As", "symbol": "Ga_As–Te_As", "level": "(0/-1)", "series": ["Capture at the levels of Ga_As–Te_As in zinc-blende GaAs", "Capture at the (0/-1) level of Ga_As in zinc-blende GaAs, alone and with a neighbouring defect", "Capture at the (0/-1) level of Te_As in zinc-blende GaAs, alone and with a neighbouring defect"], "method": "Every value is calculated by DFT, and not measured, in our plane-wave PAW DFT code. Each is under its method's name: the screened hybrid HSE06; DD-r²SCAN, which is r²SCAN with a share of 1/ε∞ = 0.086 of unscreened exact exchange; the middle-range hybrid HISS; or plain r²SCAN, whose gap is too narrow. The cell has 216 sites, on r²SCAN's lattice, with one mean-value k-point and smooth cutoffs centred on 300 eV (HSE06 and HISS) and 360 eV (DD-r²SCAN and r²SCAN). The defect's runs and the band edges take large frozen cores for As. Each charge's start came from a search of many sites, shapes and spins in r²SCAN and HSE06, on an earlier build. HSE06 relaxed those starts. To find two states that a downhill path joins, one charge's structure is then given the other charge and relaxed. Each method relaxed both states at those spins, and followed each along the line through the minima, with closed shells kept unpolarised. Lower electronic states were searched for at both minima's structures, and not at the other points. The points take a looser SCF tolerance than the default, which moved a test's energy by under 0.2 meV. Where the carrier leaves its orbital on the defect, the difference of the two curves is extended as a straight line. Levels have Kumagai and Oba's correction (Phys. Rev. B 89, 195205), and count from that method's own band edges. The ions beyond the cell are added, as a second vibration that a point charge displaces, to the relaxation energies, Huang–Rhys factors, light, barriers and cross-sections. Cross-sections follow Alkauskas, Yan and Van de Walle (Phys. Rev. B 90, 075202), on each method's anharmonic curves. All take HSE06's electron–phonon coupling with the bands within 26 meV of the edge, uncorrected for the cell's charge, and a point charge's Sommerfeld factor at HSE06's harmonic mean mass. That analysis is by our own code. There is no spin–orbit coupling, dispersion term, vibrational entropy or narrowing of the gap by vibrations.", "lab_check": {"result": "This kind missed most of the marks that were set before it was compared with measurements. Only its levels passed. The figures are HSE06's, mostly for Si, Ge and GaN, and no gate oxide or silicon nitride was checked.", "levels": "Passed in HSE06 and DD-r²SCAN, and missed in the other two. 55 of 57 were found, and missed by 0.13 eV on average (10% of the gap), and by up to 0.67. DD-r²SCAN's missed by 0.13, HISS's by 0.18 and r²SCAN's by 0.28. Differences within a host missed by 0.14 eV, which is 90% of their mean size, though those over 0.2 eV had the right sign in 93% of pairs. The only three in oxides (Ga₂O₃ and ZnO) were all about 0.4 eV too shallow (34 to 71% of their depth). HSE06's gaps of GaN and AlN are 8% too narrow, and the other hybrids' 5 to 16% too wide. Oxides' gaps may be further off.", "relaxation_energies": "Missed. 20 were too large by 0.17 eV on average (53% of the measured mean), as an offset and not a factor, and the other hybrids' were larger still. In GaN about 0.07 eV of that comes from how the measured ones are defined. Changes within a host were good to 28%, and those over 0.1 eV had the right sign in 96% of pairs. Ten phonon energies were 37% too low, largely as they leave out the ions beyond the cell.", "light": "Missed. All 16 energies were too low, by 0.45 eV on average (17%; DD-r²SCAN's missed by 12% and HISS's by 11%) and by up to 1.3 in ZnO, though changes over 0.2 eV within a host all had the right sign. Ten widths in GaN were within 11% on average, but their order was unreliable.", "cross_sections": "Missed badly. 30 of 44 got a value. The 16 that release under three times their relaxation energy were off by a median factor of 10, and by up to 10⁵. The other 14 were off by a median factor of about 6,000, and by up to 10¹⁰ or more, nearly all too low, as were all 7 at attractive centres.", "barriers": "Missed. The cross-sections' own had a value for only 11, which missed by 0.02 eV on average, or as much as their size. Of the 16 classical barriers on the curves, 8 were under 0.1 eV, and the rest were 0.12 to 2.3 eV. So a high barrier or a small cross-section here doesn't show that the real capture is slow."}, "known_error": "A random sample, of 69 levels of 25 defects, was repeated in HSE06 in a cell about twice as large, at one k-point. In gaps over 2 eV the levels moved by 0.3% of the gap on average, the relaxation energies by 1.5% of their mean and the barriers by 5% of theirs. In narrower gaps those were 1.3%, 7% and 27%, the last mostly in a few cases. Cross-sections typically moved under twofold, but at worst by over 10⁵ (in Ge). By the later, fuller set of those repeats, about one in nine distances between the minima, and one in seven Huang–Rhys factors, moved by 10% or more. Searching 26 crossings in all coordinates changed their barriers by about 20% of their mean, and lowered 5 by over 0.1 eV. In a small cell, VASP's HSE06 repeated 172 sums of the two relaxation energies to 0.3% of their mean in the wider gaps, and to 0.5% in the narrower. In one more it ended in another electronic state, and was 55% higher. A barrier that rests on an extended curve is rough. Searching 61 defects again, with three times the random moves, found a lower state at 7 of their 183 stable charges (4%).", "definitions": "Q is the mass-weighted distance along the straight line from the higher charge's minimum (x = 0) to the lower's (x = 1). A charge's relaxation energy is its energy at the other's structure above its own minimum. Its phonon energy is from the cell's curvature along Q about that minimum, and its Huang–Rhys factor counts the phonons in its relaxation. A barrier on the curves is the least classical energy at which the two states meet, with the carrier at its band's edge. Tunnelling or a crossing off the line can make a real activation energy far lower, and a repulsive centre's field adds to it. Marcus's is (released − λ)²/4λ, for the mean relaxation energy λ, where the two are within twofold. A capture is inverted if it releases more than the final charge's relaxation energy. Light's energies are vertical ones, between the level and that band's edge. They're given where they lie in the gap and both charges keep the carrier on the defect, and don't show that it glows. A width is at half height, for a Gaussian. It takes one vibration along the line for all those in the cell, and so is narrower than they would give wherever soft and stiff ones both take part. A cross-section is for direct capture by many phonons alone, into one final structure, and is the coefficient over √(3kT/m), with the density-of-states mass. It leaves out capture through excited or hydrogen-like states, other vibrations, Auger capture and light, so a real one can be far larger. The carrier is taken to be in its band, though many oxides trap holes by themselves. A host's atom between the sites, with an empty site beside it, has sometimes just swung aside by about 1 Å, with its bonds whole. A small v is a vacancy.", "notes_with_values_in_HSE06_unless_they_name_another_method": ["Some of these results are doubtful; see the notes after them."], "band_gap_eV": {"HSE06": 1.35, "DD-r²SCAN": 1.35, "HISS": 1.72, "r²SCAN": 0.96}, "level_above_valence_band_eV": {"HSE06": 0.55, "DD-r²SCAN": 0.55, "HISS": 0.69, "r²SCAN": 0.37}, "distance_between_the_minima_u½Å": {"HSE06": 2.55, "DD-r²SCAN": 2.43, "HISS": 2.48, "r²SCAN": 2.32}, "longest_move_of_an_atom_Å": {"HSE06": 0.12, "DD-r²SCAN": 0.12, "HISS": 0.14, "r²SCAN": 0.1}, "part_of_each_relaxation_energy_from_ions_beyond_the_cell_eV": 0.01, "states": [{"charge": 0, "net_spin_μB": 1, "structure_in_HSE06": "One Ga lies on a 4-fold site of As, with 4 Ga at 2.38 to 2.56 Å. One Te lies on a 4-fold site of As, with 4 Ga at 2.67 to 2.77 Å. Those two atoms are 3.95 Å apart.", "relaxation_energy_eV": {"HSE06": 0.21, "DD-r²SCAN": 0.19, "HISS": 0.26, "r²SCAN": 0.15}, "phonon_energy_meV": {"HSE06": 16, "DD-r²SCAN": 16, "HISS": 18, "r²SCAN": 15}, "Huang_Rhys_factor": {"HSE06": 13.0, "DD-r²SCAN": 12.0, "HISS": 14.0, "r²SCAN": 9.5}}, {"charge": -1, "net_spin_μB": 0, "structure_in_HSE06": "One Ga lies on a 4-fold site of As, with 4 Ga at 2.36 to 2.37 Å. One Te lies on a 4-fold site of As, with 4 Ga at 2.64 to 2.74 Å. Those two atoms are 4.07 Å apart.", "relaxation_energy_eV": {"HSE06": 0.26, "DD-r²SCAN": 0.25, "HISS": 0.32, "r²SCAN": 0.2}, "phonon_energy_meV": {"HSE06": 19, "DD-r²SCAN": 19, "HISS": 22, "r²SCAN": 18}, "Huang_Rhys_factor": {"HSE06": 14.0, "DD-r²SCAN": 13.0, "HISS": 14.0, "r²SCAN": 11.0}}], "electron_capture": {"reaction": "Ga_As–Te_As(0) + e⁻ → Ga_As–Te_As(-1)", "centre": "neutral", "energy_released_eV": {"HSE06": 0.8, "DD-r²SCAN": 0.8, "HISS": 1.03, "r²SCAN": 0.59}, "barrier_on_the_curves_eV": {"HSE06": 0.23, "DD-r²SCAN": 0.25, "HISS": 0.34, "r²SCAN": 0.14}, "Marcus's_barrier_eV": {"HSE06": 0.34, "DD-r²SCAN": 0.39, "HISS": 0.48, "r²SCAN": 0.25}, "emitted_light_eV": {"HSE06": 0.54, "DD-r²SCAN": 0.55, "HISS": 0.71, "r²SCAN": 0.39}, "its_width_at_0_K_eV": {"HSE06": 0.17, "DD-r²SCAN": 0.16, "HISS": 0.19, "r²SCAN": 0.15}, "absorbed_light_that_frees_the_carrier_eV": {"HSE06": 1.0, "DD-r²SCAN": 0.99, "HISS": 1.28, "r²SCAN": 0.74}, "doubts_on_the_cross_section": "In HSE06 the capture releases over three times its relaxation energy, where one vibration gives far too little, and other routes usually take over. The coupling is that of one of several orbitals of nearly the same energy, so the carrier's own may differ.", "direct_multiphonon_cross_section_at_300_K_cm²": {"HSE06": 4.2e-20, "DD-r²SCAN": 2e-20, "HISS": 1.1e-21, "r²SCAN": 6.2e-19}, "its_range_among_the_hybrids_in_decades": 1.6, "in_HSE06": {"coupling_eV_per_u½Å": 0.0013, "coupling_taken_at": "Ga_As–Te_As(-1)", "Sommerfeld_factor_at_300_K": 1.0, "coefficient_at_300_K_cm³_per_s": 2e-12, "cross_section_cm²": {"150 K": 4.7e-22, "450 K": 3.2e-19}, "its_activation_energy_near_300_K_eV": 0.15}}, "hole_capture": {"reaction": "Ga_As–Te_As(-1) + h⁺ → Ga_As–Te_As(0)", "centre": "attractive", "energy_released_eV": {"HSE06": 0.55, "DD-r²SCAN": 0.55, "HISS": 0.69, "r²SCAN": 0.37}, "barrier_rests_on_an_extended_curve_in": "HSE06, DD-r²SCAN, HISS and r²SCAN", "barrier_on_the_curves_eV": {"HSE06": 0.21, "DD-r²SCAN": 0.27, "HISS": 0.27, "r²SCAN": 0.13}, "Marcus's_barrier_eV": {"HSE06": 0.11, "DD-r²SCAN": 0.13, "HISS": 0.14, "r²SCAN": 0.05}, "emitted_light_eV": {"HSE06": 0.35, "DD-r²SCAN": 0.36, "HISS": 0.43, "r²SCAN": 0.22}, "its_width_at_0_K_eV": {"HSE06": 0.13, "DD-r²SCAN": 0.12, "HISS": 0.16, "r²SCAN": 0.11}, "absorbed_light_that_frees_the_carrier_eV": {"HSE06": 0.81, "DD-r²SCAN": 0.79, "HISS": 1.01, "r²SCAN": 0.57}, "doubts_on_the_cross_section": "An attractive centre often captures much faster through its hydrogen-like states.", "direct_multiphonon_cross_section_at_300_K_cm²": {"HSE06": 8e-16, "DD-r²SCAN": 2.2e-16, "HISS": 1.5e-16, "r²SCAN": 8.4e-15}, "its_range_among_the_hybrids_in_decades": 0.7, "in_HSE06": {"coupling_eV_per_u½Å": 0.023, "coupling_taken_at": "Ga_As–Te_As(0)", "Sommerfeld_factor_at_300_K": 4.5, "coefficient_at_300_K_cm³_per_s": 1.2e-08, "cross_section_cm²": {"150 K": 9.5e-17, "450 K": 2.7e-15}, "its_activation_energy_near_300_K_eV": 0.08}}, "agreement_between_methods": {"the_level_lies": {"in the gap's lower half": "HSE06, DD-r²SCAN, HISS and r²SCAN"}, "the_lower_barrier_on_the_curves_is": {"neither, within 0.05 eV or both too high": "HSE06, DD-r²SCAN and r²SCAN", "the hole's": "HISS"}, "the_electron's_capture_is": {"inverted": "HSE06, DD-r²SCAN, HISS and r²SCAN"}, "the_hole's_capture_is": {"inverted": "HSE06, DD-r²SCAN, HISS and r²SCAN"}, "range_of_λ_among_the_hybrids_as_percent_of_its_mean": 28}, "atoms_in_HSE06": {"orbital_that_takes_the_carrier": "By Löwdin's projections at x = 0.5 and one k-point, which can make like atoms differ, it has 22% on Ga1 (mostly p), 19% on Ga5 (mostly p) and 6% on As1 (mostly p), and 12% on the half of the atoms that is furthest from the defect.", "bonds_and_near_distances_that_change_most_Å_from_0_to_-1": ["Ga5–Ga1 2.556 → 2.374", "As1–Ga9 2.464 → 2.424", "Ga4–Ga1 2.401 → 2.363", "Ga5–As3 2.445 → 2.482", "Ga10–As2 2.458 → 2.428", "Ga6–Te1 2.670 → 2.641"], "columns": "atom | place at x = 0, in Å from the defect's middle | move to x = 1, in Å | moments at x = 0 and 1, in μB | Bader charges likewise", "nearest_atoms": ["Ga1 | 0.07 -1.39 -1.39 | -0.05 -0.03 -0.04 | 0.23 0.00 | -0.02 -0.02", "Te1 | -0.07 1.39 1.39 | 0.02 0.05 0.05 | 0.05 0.00 | -0.60 -0.61", "Ga2 | 1.35 -2.83 0.00 | -0.02 0.05 -0.01 | 0.01 0.00 | 0.55 0.54", "Ga3 | 1.35 -0.02 -2.86 | 0.00 0.01 0.07 | 0.02 0.00 | 0.55 0.54", "Ga4 | -1.65 -0.21 -0.20 | 0.10 0.04 0.03 | 0.05 0.00 | 0.51 0.49", "Ga5 | -1.50 -2.81 -2.83 | 0.10 0.03 0.06 | 0.21 0.00 | 0.61 0.53", "Ga6 | -1.55 2.96 2.96 | 0.00 0.02 0.02 | 0.01 0.00 | 0.79 0.79", "Ga7 | 1.51 -0.11 2.95 | 0.01 0.01 0.01 | 0.00 0.00 | 0.79 0.79", "Ga8 | 1.51 2.95 -0.11 | 0.01 0.01 0.01 | 0.00 0.00 | 0.79 0.79", "As1 | -0.01 -4.21 -4.21 | -0.04 -0.04 -0.04 | 0.07 0.00 | -0.79 -0.81", "As2 | -2.87 -4.23 -1.37 | -0.01 -0.01 -0.05 | 0.04 0.00 | -0.80 -0.81", "As3 | -2.88 -1.37 -4.24 | 0.01 -0.05 0.01 | 0.04 0.00 | -0.81 -0.81", "Ga9 | -1.44 -5.63 -5.63 | 0.01 -0.03 -0.02 | 0.02 0.00 | 0.81 0.81", "Ga10 | -4.28 -5.64 -2.80 | -0.01 -0.01 0.01 | 0.02 0.00 | 0.81 0.81"]}, "curves_in_HSE06": {"columns": "x | Q in u½Å | the cell's energy in eV above its own minimum, of Ga_As–Te_As(0) | of Ga_As–Te_As(-1). Brackets mark a point that the curve leaves out, as one charge's electrons are changing their state there or before it, and a dash one that wasn't obtained.", "points": ["-4.02 | -10.24 | 2.537 | (3.915)", "-2.86 | -7.29 | 1.378 | (2.778)", "-1.82 | -4.65 | 0.586 | 1.651", "-0.86 | -2.18 | 0.134 | 0.781", "0.00 | 0.00 | 0.000 | 0.246", "0.25 | 0.64 | 0.012 | 0.142", "0.50 | 1.27 | 0.048 | 0.065", "0.75 | 1.91 | 0.108 | 0.017", "1.00 | 2.55 | 0.193 | 0.000", "1.74 | 4.42 | (0.466) | 0.159", "2.41 | 6.13 | – | 0.633", "3.03 | 7.71 | – | 1.437", "3.63 | 9.25 | – | 2.646"]}, "host_crystal": {"primitive_cell_Å": ["2.8340 -2.8341 0.0000", "-2.8340 0.0000 -2.8340", "2.8340 2.8341 0.0000"], "supercell_matrix": [[3, 6, 3], [3, 0, 3], [3, 0, -3]], "nearest_image_Å": 17, "means_over_directions_in_r²SCAN": {"optical_permittivity": 11.67, "static_permittivity": 13.6, "mean_longitudinal_optical_phonon_meV": 36}, "masses_of_one_band_and_valley_in_HSE06": {"electron": {"density_of_states": 0.061, "harmonic_mean": 0.061}, "hole": {"density_of_states": 0.58, "harmonic_mean": 0.13}}}, "notes_on_the_results": {"notes_with_values_in_HSE06_unless_they_name_another_method": ["In this host bonds that should be equal can come out slightly unequal. "]}, "run_times": ["HSE06 relaxation and search for lower electronic states in our DFT code, 3 runs (216 atoms): 25 to 36 s each on one H100.", "HSE06 in our DFT code: both charges' relaxations, the points of both curves, and the searches for lower electronic states (216 atoms): 262 s on one H100.", "HSE06 relaxation of the perfect supercell, and band edges in the primitive cell, in our DFT code (216 atoms): 13 s on one H200.", "HSE06 electron–phonon couplings with the band edges in our DFT code (216 atoms): 172 s on one H100.", "DD-r²SCAN in our DFT code: both charges' relaxations, the points of both curves, and the searches for lower electronic states (216 atoms): 396 s on one H100.", "DD-r²SCAN relaxation of the perfect supercell, and band edges in the primitive cell, in our DFT code (216 atoms): 17 s on one H100.", "HISS in our DFT code: both charges' relaxations, the points of both curves, and the searches for lower electronic states (216 atoms): 334 s on one H100.", "HISS relaxation of the perfect supercell, and band edges in the primitive cell, in our DFT code (216 atoms): 24 s on one H100.", "r²SCAN in our DFT code: both charges' relaxations, the points of both curves, and the searches for lower electronic states (216 atoms): 1,780 s on 32 vCPUs (Intel Xeon 6975P-C).", "r²SCAN relaxation of the perfect supercell, and band edges in the primitive cell, in our DFT code (216 atoms): 34 s on 32 vCPUs (AMD EPYC)."]}